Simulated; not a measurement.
{"formula": "RbNpCl5", "space_group": "C2/c", "property": "effective masses", "method": {"name": "r²SCAN+rVV10 without spin–orbit coupling or phonons, as the bare bands' conductivity masses, averaged over each edge's carriers at 300 K", "program": "The DFT code and BoltzTraP2 26.3.1"}, "notes": ["A carrier's mass is the harmonic mean over directions.", "The distance to the next band is the least at one k-point, among the states within 0.1 eV of the edge.", "The moments are held in their order, which a real crystal may have lost at 300 K. Another order, even of nearly the same energy, can halve or double a heavy mass.", "Values are capped at 50 mₑ. A heavier mass is only rough, and the interpolation's noise can make it far too light.", "In reality an actinide's 5f bands are much changed by spin–orbit coupling and by correlation, which are left out, so the figures for any edge that is made of them are only a rough guide.", "Coordinates of k are in the reciprocal axes of the conventional cell.", "The remaining notes are on the crystal's structure and ground state.", "A partly filled 5f shell has several states in r²SCAN, and a calculation can end in one that is up to 0.1 eV per atom above the lowest, with another gap and another ranking of the magnetic orders.", "The ground state's moments on neptunium are the spins alone, without the orbital moments that spin–orbit coupling brings. The real moments on neptunium, and their order, may be quite different, or they may vanish.", "r²SCAN puts the filled 5f levels of neptunium too high and the empty ones too low, so the real gap may be much wider than r²SCAN's, as it was by 1.5 to 2 eV in our tests of three dioxides.", "r²SCAN+rVV10 can choose the wrong magnetic order, or give one to a crystal that really has none."], "caution": "Some of these results are doubtful; see the notes after them.", "structure": {"cell": {"a": 11.707, "b": 7.352, "c": 10.957, "beta": 114.44}, "sites": [["Rb", "4e", 0, 0.5016, 0.25], ["Np", "4a", 0, 0, 0], ["Cl", "4e", 0, 0.0355, 0.25], ["Cl", "8f", 0.1205, 0.3025, 1.042], ["Cl", "8f", 0.1998, 0.1831, 0.6172]], "relaxed_in": "r²SCAN+rVV10", "starting_structure": "a calculated one from the Alexandria database"}, "values": {"electron_mass_mₑ": 34, "electron_masses_by_direction_mₑ": {"at 4° from c": 15, "along b": "over 50", "at 4° from the normal to the bc plane": "over 50"}, "electron_density_of_states_mass_mₑ": 15, "effective_density_of_conduction_states_at_300_K_per_cm3": 1.5e+21, "conduction_bottom_at": "zone-boundary point k = (1, 0, −0.5)", "distance_to_the_next_conduction_band_of_its_spin_eV": 0.04, "hole_mass_mₑ": 8.4, "hole_masses_by_direction_mₑ": {"along a": 4.0, "along b": 9.8, "normal to the ab plane": "over 50"}, "hole_density_of_states_mass_mₑ": 9.5, "effective_density_of_valence_states_at_300_K_per_cm3": 7.4e+20, "valence_top_at": "zone-boundary point k = (0, 0, 0.5)", "distance_to_the_next_valence_band_of_its_spin_eV": 0.21}, "ground_state": {"method": "r²SCAN+rVV10", "program": "dft", "energy_above_hull_meV_per_atom": 45, "magnetic_order": "antiferromagnetic"}, "notes_on_the_results": {"notes": ["Electrons, whose edge lies at the zone-boundary point k = (1, 0, −0.5): 15.0 mₑ at 4° from c, 88 along b and 98 at 4° from the normal to the bc plane, with a harmonic mean of 34.1. Their density-of-states mass, with all bands and valleys, is 15.2 mₑ. At the edge's own wavevector, the next band of its spin lies 0.20 eV higher. Among the states within 0.1 eV of the edge, that vertical distance falls to about 0.04 eV.", "Holes, whose edge lies at the zone-boundary point k = (0, 0, 0.5): 3.97 mₑ along a, 9.78 along b and 570 normal to the ab plane, with a harmonic mean of 8.44. Their density-of-states mass, with all bands and valleys, is 9.52 mₑ. At the edge's own wavevector, the next band of its spin lies 0.30 eV lower. Among the states within 0.1 eV of the edge, that vertical distance falls to about 0.21 eV.", "The gap of these bands, 1.54 eV, is well under HSE06's, 3.26, so their edges may be other states than the real ones, or have other shapes.", "The remaining notes are on the crystal's structure and ground state.", "The crystal's relaxation moved far from the starting structure."], "on_the_method": {"known_error": "We have no test on magnets or on bands as narrow as its electrons' and holes', whose masses depend strongly on the functional, and whose real carriers often hop as small polarons."}}, "run_times": {"this_property": ["r²SCAN+rVV10 single point with band energies, 4 runs (14 atoms, 96 k-points, spin-polarised): from 76 s (bands at 248 k-points) to 3.0 min (bands at 320 k-points) on 16 vCPUs, summing to 7.9 min.", "BoltzTraP2, band interpolation and Boltzmann transport (14 atoms, 14 bands, 282 irreducible k-points): 8 s on 4 vCPUs (Intel Xeon).", "Together these used 2.1 vCPU-hours."]}}